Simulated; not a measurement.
{"formula": "Sr2BN2F", "space_group": "Pnma", "property": "pair of antisites", "of": {"defect": "B and Sr on each other's sites", "charge": 0}, "method": {"name": "r²SCAN supercell, relaxed in a fixed cell", "program": "dft", "known_error": "It wasn't checked against measurement; in our tests larger cells changed it by up to 0.52 eV, and may change it by more where the two atoms aren't neighbours or leave their sites."}, "notes": ["Only the neutral defect was calculated, though in a crystal with a gap a charged one may cost less.", "An element's sites are numbered in the order in which the structure lists them.", "The remaining notes are on the crystal's structure and ground state.", "The gap in r²SCAN is typically 20 to 30% too narrow, by our tests."], "structure": {"cell": {"a": 9.865, "b": 3.908, "c": 10.197}, "sites": [["Sr", "4c", 0.0262, 0.25, 0.1616], ["Sr", "4c", 0.1767, 0.25, 0.5201], ["B", "4c", 0.2289, 0.25, 0.8276], ["N", "4c", 0.1472, 0.25, 0.9337], ["N", "4c", 0.3173, 0.25, 0.7293], ["F", "4c", 0.4538, 0.25, 0.1005]], "relaxed_in": "r²SCAN", "starting_structure": "a measured one from the Crystallography Open Database"}, "values": {"energy_to_exchange_two_nearby_atoms_eV": null}, "ground_state": {"method": "r²SCAN", "program": "dft", "energy_above_hull_meV_per_atom": 0, "magnetic_order": "none"}, "notes_on_the_results": {"notes": ["Its energy isn't settled. One Sr lies 6.6 Å away, about as far as the supercell reaches, yet its bond to one N, which is 4.7 Å from the defect, goes from 2.61 to 2.98 Å. So the distortion may be that of the defect and its copies together, and a lone one's may differ. In a supercell of 72 atoms that repeats every 10.6 Å, the calculation gave 7.41 eV for the exchange of B–Sr1 (3.95 Å). A lone swap's energy in this crystal may be very different, so nothing here counts as a value. A learned potential (PET-OMat) gave DFT its first guess. B–Sr2 (3.18 Å), B–Sr2 (2.92 Å), B–Sr1 (3.54 Å) and B–Sr1 (3.19 Å) don't count, since on relaxing one of the two atoms goes back to its own site. But the exchange of B–Sr2 (3.18 Å) then leaves another defect, with an atom of B 2.8 Å from the nearest B site. That takes only about 5.0 eV, on the relaxation's k-points and with no further check, so the crystal may disorder more easily than its swap suggests."]}, "run_times": {"this_property": ["The learned potential PET-OMat, relaxations of a supercell with an antisite pair, 2 runs (72 atoms): 2.5 min (3 defect positions) and 3.7 min (4 defect positions) on 16 vCPUs (AMD EPYC).", "r²SCAN relaxation in a fixed cell, 8 runs (72 atoms, 6 k-points): from 23 s (6 steps) to 75 s (20 steps) on 16 vCPUs (AMD EPYC), summing to 6.0 min.", "r²SCAN single point, 15 runs (72 atoms): from 24 s to 38 s (both of those: 6 k-points, spin-polarised) on 16 vCPUs (AMD EPYC), summing to 7.7 min.", "r²SCAN single point, 2 runs (24 atoms): 13 s (18 k-points) and 29 s (54 k-points) on 4 vCPUs (AMD EPYC).", "Together these used 5.3 vCPU-hours.", "Its runs, timed or not, include those on the perfect crystal."]}}